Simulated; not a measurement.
{"what": "The passage of one Sn atom through monolayer 1H-WSe₂ with two neighbouring Se vacancies in the upper face.", "series": ["Metals through monolayer 1H-WSe₂ with two neighbouring Se vacancies in the upper face (the metal changes)", "Sn through openings in monolayer 1H-WSe₂ (the opening changes)"], "method": "Plane-wave PAW DFT in our DFT code, with a smooth cutoff about 450 eV, Gaussian smearing of 0.01 eV, a dipole correction and a search for lower electronic states at each minimum and top. Structures, and every value that names no other method, are from r²SCAN+rVV10 on Γ alone, at its own lattice constant. The values of HSE06+rVV10, rev-vdW-DF2, RPBE are single points at those structures, and not their own minima or saddles. HSE06's rVV10 has our DFT code's own fitted damping. RPBE has no dispersion. Each value under energies includes the change that r²SCAN+rVV10 gave on a Γ-centred 3×3 k-mesh. The periodic cell is neutral, with one guest, and the sheet free-standing, with no substrate, metal film or field. Energies are static, with no zero-point or thermal terms, and with collinear spin and no spin–orbit coupling.", "search": "The learned potential PET-MAD-S 1.6 proposed the structures: it dropped the atom on up to ten spots of each face (or of one, where they're alike) and put it at 16 random places in the sheet, all within 2.3 Å of the defect's middle, and relaxed 14 ways through, of which 3 had their minima relaxed in DFT. The minima and tops given here were then relaxed in r²SCAN+rVV10, with every atom free and the cell fixed, the tops by a climbing elastic band. The atom was also dropped into the widest channel in r²SCAN+rVV10 itself. The path is the lowest over all those hops, which may be joined through copies by symmetry. Hops that looked far lower than the highest weren't climbed. No path was tried on which the atom stays behind in place of one of the sheet's, so a lower route may exist.", "lab_check": "The barriers are unchecked, as we found no measured one for a metal's passage through a known opening. Against related measurements, mostly on supported sheets or bulk crystals, r²SCAN+rVV10 missed two of our marks. Taking a top under the free atom's energy plus 0.3 eV as passable, it gave 4 of 5 reported outcomes (3 of them inferred with DFT's help), but not the only one that was blocked, Au at bilayer silica. For K on graphene it gave a binding 46% (0.46 eV) stronger, and a height just over 7% lower, than those on graphite, against marks of 25% and 7%. It met our marks on 6 bond lengths in graphene's holes (1.2% off on average; 4 are EXAFS fits of N-doped carbon powders) and on adatoms' sites and magnetism (5 of 6 right, but not Co's site).", "known_errors": "The search can miss a lower path or minimum. A second one, with other random starts and twice the effort, moved 5 of 58 random cases' barriers by over 0.1 eV: one down by 0.4 eV (53%), and four up by 8 to 14%. Another learned potential led DFT to a barrier over 0.1 eV lower in 2 of 27 (by 4 to 5%), and to such a deeper minimum in 1 of 28 (by 7% of its binding). Cells about twice as large moved 10 barriers by 0.05 eV on average (1.5% of their mean, but 45% of the smallest), and their binding energies by up to 7%, though the cases that depend most on the k-mesh weren't among them. In 4 cases VASP, on the same structures, differed by up to 0.02 eV in the barrier (at most 8%) and up to 0.13 eV in the binding energy (29% of that one).", "definitions": "A minimum counts if the guest has pulled none of the sheet's atoms from its place and lies within 3.1 Å of the defect's axis, or else only where no other was found. A landing is the lowest such one that an atom dropped from that side relaxed into, which can lie within the sheet, or at which the proposed paths stopped at over 2.2 Å from the middle on that side, if the way from there has the same top. A barrier is the path's top over that landing, so it leaves out the energy to get away again afterwards. The binding energy is the free atom's and the empty sheet's, less that of the deepest minimum that counts, which needn't lie on the path. A height is over the sheet's middle plane, as that lies about the atom. The solid metal is β-Sn.", "empty_sheet": {"cell": "W27Se52", "unstrained_lattice_constant_A": 3.299, "faces_are_alike": false, "widest_straight_channel_radius_to_the_nuclei_A": 1.67, "cell_moment_muB": {"r²SCAN+rVV10": 0.0, "HSE06+rVV10": 0.0, "rev-vdW-DF2": 0.0, "RPBE": 0.0}, "highest_filled_and_lowest_empty_level_from_the_upper_vacuum_eV": {"r²SCAN+rVV10": [-5.39, -4.25], "HSE06+rVV10": [-5.62, -4.1]}, "about": "This is the lowest form that was found from starts near the plain cut. One whose atoms have hopped to other sites could be lower.", "largest_move_as_the_opening_relaxed_A": 0.35}, "free_atom_moment_muB": {"r²SCAN+rVV10": 2.0, "HSE06+rVV10": 2.0, "rev-vdW-DF2": 2.0, "RPBE": 2.0}, "energies": {"barrier_from_above_eV": {"r²SCAN+rVV10": 5.01, "HSE06+rVV10": 5.33, "rev-vdW-DF2": 5.0, "RPBE": 4.8}, "barrier_from_below_eV": {"r²SCAN+rVV10": 2.85, "HSE06+rVV10": 3.0, "rev-vdW-DF2": 2.87, "RPBE": 2.81}, "binding_energy_eV": {"r²SCAN+rVV10": 3.28, "HSE06+rVV10": 3.59, "rev-vdW-DF2": 3.23, "RPBE": 2.36}, "top_over_the_free_atom_eV": {"r²SCAN+rVV10": 1.74, "HSE06+rVV10": 1.75, "rev-vdW-DF2": 1.77, "RPBE": 2.44}, "deepest_minimum_over_the_solid_metal_eV": {"r²SCAN+rVV10": 0.12}, "top_over_the_solid_metal_eV": {"r²SCAN+rVV10": 5.13}, "deepest_minimum_over_an_adatom_on_the_perfect_sheet_eV": {"r²SCAN+rVV10": -2.29, "HSE06+rVV10": -2.6, "rev-vdW-DF2": -2.25, "RPBE": -1.9}, "top_over_an_adatom_on_the_perfect_sheet_eV": {"r²SCAN+rVV10": 2.72, "HSE06+rVV10": 2.73, "rev-vdW-DF2": 2.75, "RPBE": 2.9}}, "agreement": {"barrier_from_above": "The 4 functionals span 0.53 eV (11% of r²SCAN+rVV10's value), and agree on the sign.", "binding_energy": "The 4 functionals span 1.23 eV (38% of r²SCAN+rVV10's value), and agree on the sign.", "top_over_the_free_atom": "The 4 functionals span 0.70 eV (40% of r²SCAN+rVV10's value), and agree on the sign."}, "rates": {"about": "log₁₀ of the passages a second of an atom at the upper landing, by Arrhenius's law with an assumed, and not calculated, attempt frequency of 10¹³ per second. It leaves out getting away on the far side, and the atom's leaving by easier ways.", "at_100_C": {"r²SCAN+rVV10": -54.7, "HSE06+rVV10": -59.0, "rev-vdW-DF2": -54.5, "RPBE": -51.8, "spread_in_decades": 7.2}, "at_400_C": {"r²SCAN+rVV10": -24.5, "HSE06+rVV10": -26.9, "rev-vdW-DF2": -24.4, "RPBE": -22.9, "spread_in_decades": 4.0}}, "landing_from_above": {"height_A": 2.3, "nearest_neighbours_A": {"W": [2.91, 2.92, 3.08]}, "guest_hirshfeld_moment_muB": 0.0, "guest_bader_charge_e": 0.33, "largest_move_of_a_sheet_atom_A": 0.21, "cell_moment_muB": {"r²SCAN+rVV10": 0.0, "HSE06+rVV10": 0.0, "rev-vdW-DF2": 0.0, "RPBE": 0.0}, "highest_filled_and_lowest_empty_level_from_the_upper_vacuum_eV": {"r²SCAN+rVV10": [-5.06, -4.55], "HSE06+rVV10": [-5.29, -4.43]}}, "landing_from_below": {"height_A": -3.37, "nearest_neighbours_A": {"Se": [2.65, 2.69, 2.73], "W": [3.31]}, "guest_hirshfeld_moment_muB": 0.0, "guest_bader_charge_e": 0.89, "largest_move_of_a_sheet_atom_A": 0.28, "cell_moment_muB": {"r²SCAN+rVV10": 0.0, "HSE06+rVV10": 0.0, "rev-vdW-DF2": 0.0, "RPBE": 0.0}, "highest_filled_and_lowest_empty_level_from_the_upper_vacuum_eV": {"r²SCAN+rVV10": [-4.96, -4.19], "HSE06+rVV10": [-5.23, -4.08]}}, "top_of_the_path": {"height_A": -1.68, "nearest_neighbours_A": {"Se": [2.4, 2.52], "W": [2.59, 2.87, 3.16]}, "guest_hirshfeld_moment_muB": 0.0, "guest_bader_charge_e": 0.76, "sheet_bonds_opened": ["Se–W from 2.50 to 3.57 Å", "Se–W from 2.49 to 4.60 Å", "Se–W from 2.51 to 3.95 Å", "Se–W from 2.52 to 3.34 Å"], "sheet_bonds_made": ["Se–W from 3.82 to 2.55 Å"], "largest_move_of_a_sheet_atom_A": 1.61, "cell_moment_muB": {"r²SCAN+rVV10": 0.0, "HSE06+rVV10": 0.0, "rev-vdW-DF2": 0.0, "RPBE": 0.0}, "highest_filled_and_lowest_empty_level_from_the_upper_vacuum_eV": {"r²SCAN+rVV10": [-5.03, -4.45], "HSE06+rVV10": [-5.27, -4.34]}, "energy_of_bending_the_sheet_alone_eV": 7.38}, "path": {"about": "From above to below, in r²SCAN+rVV10, without the finer mesh. Energies count from the landing from above, and the images' include the smearing's entropy.", "steps": [{"minimum_eV": 0.0, "height_A": 2.3, "nearest_neighbours_A": {"W": [2.91, 2.92, 3.08]}}, {"hop": "climbed", "top_eV": 4.97, "images_height_A": [2.3, 1.2, 0.77, -0.06, -0.71, -1.68, -2.08, -2.25, -2.35], "images_eV": [0.0, 2.14, 2.8, 3.55, 3.8, 4.97, 3.43, 2.91, 2.49], "images_cell_moment_muB": [0, 0, 0, 0, 0, 0, 0, 0, 0]}, {"minimum_eV": 2.49, "height_A": -2.35, "nearest_neighbours_A": {"Se": [2.33], "W": [2.74, 2.84, 2.94]}}, {"hop": "climbed", "top_eV": 3.52, "images_height_A": [-2.35, -2.8, -4.12, -4.63, -4.17, -3.93, -3.85, -3.93, -3.37], "images_eV": [2.49, 3.25, 3.35, 3.3, 3.52, 2.56, 2.43, 2.56, 2.14], "images_cell_moment_muB": [0, 0, 0, 0, 0, 0, 0, 0, 0], "its_dips_relaxed": [{"minimum_eV": 3.26, "height_A": -4.52, "nearest_neighbours_A": {"Se": [2.36]}}, {"minimum_eV": 2.24, "height_A": -3.87, "nearest_neighbours_A": {"Se": [2.73, 2.8]}}]}, {"minimum_eV": 2.14, "height_A": -3.37, "nearest_neighbours_A": {"Se": [2.65, 2.69, 2.73], "W": [3.31]}}], "crosses_this_far_from_the_axis_A": 1.3, "higher_paths_tops_eV": [5.2, 5.72]}, "structures": {"about": "Cartesian positions in Å, from r²SCAN+rVV10, of the guest and of 24 of the sheet's atoms about its way.", "cell": [[14.846, 8.572, 0.0], [-14.846, 8.572, 0.0], [0.0, 0.0, 17.0]], "empty": ["W 4.09 -3.31 -0.03", "W 2.30 -0.55 -0.15", "Se 3.95 -1.41 1.60", "Se 4.11 -1.41 -1.70", "Se -3.97 1.44 1.63", "Se -4.11 1.45 -1.69", "W -0.72 -0.41 -0.25", "Se 0.80 -1.45 -1.93", "W -2.35 2.32 -0.11", "Se -0.86 1.42 -1.93", "W 0.68 2.27 -0.15", "Se 2.18 1.26 1.59", "Se 2.45 1.41 -1.73", "Se 0.75 4.13 1.60", "Se 0.83 4.26 -1.70", "W -2.40 -3.26 -0.02", "Se -0.74 -4.16 1.63", "Se -0.80 -4.28 -1.69", "W 0.84 -3.19 -0.11", "Se 2.41 -4.18 1.62", "Se 2.46 -4.30 -1.70", "W -4.03 -0.44 -0.02", "Se -2.20 -1.27 1.57", "Se -2.45 -1.41 -1.76"], "landing_from_above": ["Sn 0.63 -1.17 2.20", "W 4.10 -3.34 -0.01", "W 2.35 -0.58 -0.09", "Se 4.02 -1.44 1.64", "Se 4.11 -1.42 -1.68", "Se -3.99 1.45 1.60", "Se -4.13 1.45 -1.71", "W -0.81 -0.25 -0.16", "Se 0.75 -1.42 -1.77", "W -2.36 2.33 -0.14", "Se -0.86 1.48 -1.96", "W 0.66 2.30 -0.15", "Se 2.23 1.34 1.59", "Se 2.45 1.41 -1.69", "Se 0.75 4.16 1.60", "Se 0.84 4.27 -1.71", "W -2.42 -3.27 0.01", "Se -0.74 -4.20 1.65", "Se -0.79 -4.27 -1.64", "W 0.93 -3.26 -0.04", "Se 2.48 -4.25 1.68", "Se 2.48 -4.31 -1.69", "W -4.08 -0.45 -0.04", "Se -2.35 -1.28 1.61", "Se -2.45 -1.41 -1.71"], "landing_from_below": ["Sn 2.60 -0.39 -3.57", "W 4.10 -3.39 -0.08", "W 2.31 -0.72 -0.29", "Se 3.93 -1.45 1.53", "Se 4.27 -1.51 -1.78", "Se -3.96 1.48 1.63", "Se -4.15 1.46 -1.68", "W -0.54 -0.28 -0.33", "Se 0.66 -1.57 -2.06", "W -2.37 2.41 -0.14", "Se -0.95 1.49 -2.01", "W 0.47 2.40 -0.17", "Se 2.00 1.13 1.43", "Se 2.39 1.52 -1.74", "Se 0.70 4.15 1.64", "Se 0.80 4.33 -1.74", "W -2.36 -3.27 -0.02", "Se -0.67 -4.15 1.60", "Se -0.81 -4.34 -1.69", "W 0.93 -3.26 -0.19", "Se 2.44 -4.20 1.60", "Se 2.50 -4.40 -1.77", "W -4.03 -0.41 0.00", "Se -2.07 -1.19 1.49", "Se -2.42 -1.37 -1.71"], "top_of_the_path": ["Sn -0.34 -1.26 -1.79", "W 4.12 -3.36 -0.07", "W 2.33 -0.79 -0.17", "Se 3.94 -1.46 1.61", "Se 4.16 -1.46 -1.75", "Se -4.01 1.43 1.65", "Se -4.13 1.51 -1.68", "W -0.27 0.18 0.36", "Se 1.31 -2.02 -3.36", "W -2.43 2.43 -0.05", "Se -0.83 1.56 -1.71", "W 0.71 2.59 -0.08", "Se 1.80 0.98 1.62", "Se 2.38 1.36 -1.63", "Se 0.77 4.28 1.74", "Se 0.83 4.43 -1.74", "W -2.40 -3.30 -0.16", "Se -0.68 -4.11 1.47", "Se -0.79 -4.41 -1.79", "W 1.00 -3.31 -0.29", "Se 2.41 -4.20 1.58", "Se 2.59 -4.46 -1.78", "W -4.07 -0.41 -0.08", "Se -2.16 -1.23 1.42", "Se -2.83 -1.55 -2.11"]}, "run_times": ["relaxation with r²SCAN+rVV10 in our DFT code (3 atoms): 8 s on 8 vCPUs (AMD EPYC).", "starting structures, relaxed by the learned potential PET-MAD-S 1.6 (79 atoms): 58 s on 4 vCPUs (AMD EPYC).", "r²SCAN+rVV10 relaxations in our DFT code, with searches for lower electronic states, 31 runs (79 to 80 atoms): 139 to 1,914 s each on 16 vCPUs (AMD EPYC, Intel Xeon).", "a search for resting places and paths, by the learned potential PET-MAD-S 1.6 (80 atoms): 1,289 s on 8 vCPUs (AMD EPYC).", "r²SCAN+rVV10 climbing elastic band in our DFT code, with a search for lower electronic states at its top, 4 runs (80 atoms): 1,185 to 2,371 s each on 16 vCPUs (AMD EPYC, Intel Xeon).", "single points in our DFT code, with searches for lower electronic states, by r²SCAN+rVV10, rev-vdW-DF2, RPBE, 5 runs (1 to 80 atoms): 136 to 874 s each on 16 vCPUs (AMD EPYC).", "HSE06+rVV10 single point in our DFT code, started from r²SCAN+rVV10's, with searches for lower electronic states, 3 runs (80 atoms): 44 to 63 s each on one H100.", "single points in our DFT code, with searches for lower electronic states, by r²SCAN+rVV10 (79 atoms): 493 s on 16 vCPUs (AMD EPYC).", "HSE06+rVV10 single point in our DFT code, started from r²SCAN+rVV10's, with searches for lower electronic states, 2 runs (1 to 79 atoms): 23 to 45 s each on one H200.", "r²SCAN+rVV10 relaxation of the solid metal in our DFT code (2 atoms): 20 s on 8 vCPUs (AMD EPYC)."]}